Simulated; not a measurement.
{"formula": "Ba2LaRu0.5Bi0.5O6", "space_group": "P-1", "property": "random alloy", "of": {"alloy": "Ba2LaRu1-xBixO6", "x": 0.5}, "method": {"name": "r²SCAN on a special quasirandom cell of 120 atoms, at 0 K and without the entropy of mixing; the gap is HSE06's without spin–orbit coupling, from that cell's highest filled level to its lowest empty one", "program": "The DFT code, and icet 4.0 for the arrangement", "known_error": "In our one test on a magnet of a 4d or 5d metal HSE06's gap was about 2 eV wider than the measured one, and in 44 magnetic insulators of 3d metals it missed by 0.7 eV on average."}, "notes": ["The gap is that of one small arrangement, whose outermost levels may lie on a few atoms, so it can differ in a larger cell.", "In our tests two codes' mixing energies differed by up to 1.3 meV per atom, which here would be 0.05 eV in the interaction parameter.", "Without a U, r²SCAN's gap in a compound with moments on an open d shell can be several times too narrow, or missing.", "r²SCAN can choose the wrong magnetic order for an end member, or give one to a crystal that really has none.", "Spin–orbit coupling is left out, though it is strong on Ru, and can change or remove the moments, and with them the order and any gap.", "The cell has only 12 shared sites, so it is a rough stand-in for a random alloy.", "The distances are means over each shared site's 6 nearest atoms."], "values": {"band_gap_eV": 2.85, "mixing_energy_meV_per_atom": 5.6, "interaction_parameter_eV_per_shared_site": 0.224, "formation_energy_eV_per_atom": -2.622, "net_spin_moment_μB_per_atom": 0.0, "mean_sizes_of_spin_moments_in_atomic_spheres_μB": {"Ru": 1.62, "O": 0.05}, "density_g_per_cm3": 6.75, "volume_Å3_per_atom": 16.35, "volume_above_vegards_law_percent": 0.0, "mean_nearest_neighbour_distances_Å": {"Ru–O": 1.97, "Bi–O": 2.1}}, "structure": {"cell": {"a": 6.098, "b": 6.115, "c": 6.138, "alpha": 60.45, "beta": 60.68, "gamma": 60.19}, "sites": [["Ba", "2i", 0.2468, 0.249, 0.2581], ["La", "1a", 0, 0, 0], [{"Ru": 0.5, "Bi": 0.5}, "1h", 0.5, 0.5, 0.5], ["O", "2i", 0.2285, 0.3088, 0.7007], ["O", "2i", 0.2432, 0.7763, 0.6861], ["O", "2i", 0.3347, 0.7267, 0.2053]], "relaxed_in": "r²SCAN", "starting_structure": "one between the relaxed Ba2LaRuO6 and Ba2LaBiO6, both begun in the structure of Ba2LaRuO6, which is a measured one from the Crystallography Open Database"}, "ground_state": {"method": "r²SCAN", "program": "dft", "energy_above_hull_meV_per_atom": 6}, "notes_on_the_results": {"notes": ["The cell's spins were started in the antiferromagnetic order that was found for Ba2LaRuO6. No other start was tried, so a lower state may exist, and a real alloy's spins may be disordered. The mixing energy is taken from each end member's own lowest state, which for Ba2LaBiO6 has no moments.", "The search for the arrangement kept half of the Bi atoms on the sites of each direction of spin, as a random alloy has them on average. The cell is partly ordered, since its pairs' correlations miss a random alloy's by up to 1.00, so its mixing energy may differ from a random alloy's.", "The structure is the supercell's average, in Ba2LaRuO6's symmetry, and the atoms lie up to 0.16 Å from its sites. A learned potential took the relaxation's first steps, and DFT finished it.", "The formation energy is relative to bcc Ba, double hcp La, rhombohedral Bi, hcp Ru and O₂ molecules."]}, "run_times": {"this_property": ["r²SCAN single point, 3 runs (10 atoms, 4×4×4 k-mesh): from 8 s (light settings) to 14 s (spin-polarised) on 4 vCPUs (AMD EPYC), summing to 34 s.", "r²SCAN single point, 7 runs (spin-polarised): from 5 s (20 atoms, 32 k-points, light settings) to 20 min (120 atoms, 18 k-points) on 16 vCPUs, summing to 21 min.", "r²SCAN relaxation, 5 runs (spin-polarised): from 17 s (10 atoms, 6×6×6 k-mesh, 2 steps) to 8.7 min (120 atoms, 8 k-points, 6 steps) on 16 vCPUs, summing to 10 min.", "r²SCAN single point with band energies, 4 runs (spin-polarised): from 24 s (20 atoms, 108 k-points, bands at 61 k-points) to 44 min (120 atoms, 18 k-points, bands at 53 k-points) on 16 vCPUs, summing to 60 min.", "The learned potential PET-MAD, first guess at the structure, which DFT may not use (10 atoms): 15 s on 4 vCPUs (Intel Xeon).", "r²SCAN single point, 2 runs (10 atoms, spin-polarised): 21 s (4×4×4 k-mesh) and 22 s (60 k-points) on 4 vCPUs (Intel Xeon).", "r²SCAN relaxation, 2 runs (10 atoms): 5 s (60 k-points, 6 steps) and 8 s (6×6×6 k-mesh, 2 steps) on 16 vCPUs (AMD EPYC).", "r²SCAN relaxation (10 atoms, 48 k-points, 5 steps): 12 s on 4 vCPUs (AMD EPYC).", "r²SCAN single point with band energies (10 atoms, 60 k-points, bands at 228 k-points): 14 s on 16 vCPUs (Intel Xeon).", "r²SCAN single point with band energies (10 atoms, 60 k-points, bands at 60 k-points): 9 s on 4 vCPUs (AMD EPYC).", "The learned potential PET-OMat, relaxations of the shaken end members, with the choice of their supercell (120 atoms): 2.0 min on 4 vCPUs (AMD EPYC).", "icet and the learned potential PET-OMat, search for a special quasirandom structure, and its relaxation to start DFT from, 2 runs (120 atoms): 58 to 85 s each on 4 vCPUs (AMD EPYC).", "HSE06 single point with band energies (120 atoms, 4 k-points, bands at 2 k-points, spin-polarised): 7.6 min on 32 vCPUs (Intel Xeon).", "Together these used 29 vCPU-hours.", "Its runs, timed or not, include those on its pure end members."]}}